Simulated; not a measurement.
{"formula": "RhIn3", "space_group": "P4_2/mnm", "property": "Bader charges", "method": {"name": "r²SCAN, with Bader's analysis of the density", "program": "our DFT code", "known_error": "In our tests on over 100 crystals, our DFT code's and VASP's mean charges of an element differed by 0.01 e in the median, and by about 0.3 e at most, in perchlorates, where our DFT code's match a calculation with all the electrons."}, "notes": ["Sites are numbered by element in the order of the structure's list, and are given only where an element's atoms differ by 0.05 e or more.", "A Bader charge is not an oxidation state: in a salt it's usually smaller, and in an alloy it also counts how the atoms share the space.", "Our own script averages the atoms' charges, and gives any maximum of the density on a bond between two like atoms of a non-metal or metalloid to those atoms.", "Electrons between the atoms, as in an electride, count as an atom's unless the density has a maximum there."], "caution": "The crystal's structure or ground state is in some doubt; see the notes after the results.", "structure": {"cell": {"a": 7.027, "c": 7.19}, "sites": [["Rh", "4f", 0.1562, 0.1562, 0], ["In", "4c", 0, 0.5, 0], ["In", "8j", 0.3484, 0.3484, 0.258]], "relaxed_in": "r²SCAN", "starting_structure": "a calculated one from the Materials Project"}, "values": {"mean_charges_e": {"Rh": -0.91, "In": 0.3}, "charges_of_unlike_sites_e": {"In1": 0.26, "In2": 0.32}, "mean_basin_volumes_Å3": {"Rh": 19.8, "In": 23.0}}, "ground_state": {"method": "r²SCAN", "program": "our DFT code", "energy_above_hull_meV_per_atom": 0, "magnetic_order": "none"}, "notes_on_the_results": {"notes": ["The remaining notes are on the crystal's structure and ground state.", "Learned potentials relaxed some other structures of this formula and put them higher, and DFT didn't calculate them, so one may still be lower."]}, "run_times": {"this_property": ["Our DFT code, r²SCAN single point with Bader charges (16 atoms, 250 k-points): 29 s on 4 vCPUs (AMD EPYC)."]}}